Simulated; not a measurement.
{"formula": "AgHgVO4", "space_group": "C2", "property": "infrared spectrum", "method": {"name": "r²SCAN, from the harmonic vibrations at Γ and the Born charges", "program": "dft", "known_error": "In our tests of r²SCAN on 200 measured infrared and Raman lines of 41 crystals, half of the frequencies were within 1.6% and nine in ten within 7%, soft ones worst, but no intensity was compared with a measurement."}, "notes": ["By symmetry, the optical modes are 19A + 20B, seen in both Raman and infrared spectra.", "Only a few kinds of bond are examined in naming a mode's motion, so it may also stretch others.", "The lines are at their harmonic, transverse frequencies, and a negative one is imaginary. Stability away from Γ wasn't calculated. Intensities are areas, averaged over directions and for a mole of the formula as it's written. A relative one has the largest as 100. Brackets give the direction of the field that is absorbed. Only the main shares of the kinetic energy are given.", "The values leave out spin–orbit coupling.", "The remaining notes are on the crystal's structure and ground state.", "A real form can lie above another if it is made at high pressure or temperature. DFT can also misrank two forms, as r²SCAN puts rutile above anatase, and hcp Co above bcc.", "r²SCAN puts Cu's and Ag's filled d levels too high, so such a compound's gap is typically 0.8 to 1.5 eV too narrow, and can close."], "caution": "Some of these results are doubtful; see the notes after them.", "structure": {"cell": {"a": 10.321, "b": 5.438, "c": 7.158, "beta": 98.43}, "sites": [["Ag", "4c", 0.1331, 0, 0.2173], ["Hg", "2a", 0, 0.5253, 0], ["Hg", "2b", 0, 0.4858, 0.5], ["V", "4c", 0.187, 0.9894, 0.7283], ["O", "4c", 0.1355, 0.1364, 0.5239], ["O", "4c", 0.117, 0.1157, 0.9029], ["O", "4c", 0.1379, 0.5419, 0.2328], ["O", "4c", 0.1434, 0.6827, 0.7146]], "relaxed_in": "r²SCAN", "starting_structure": "a measured one from the Crystallography Open Database"}, "values": {"infrared_active_lines": 39, "strongest_line_cm-1": 796, "its_intensity_km_per_mol": 1529, "total_intensity_km_per_mol": 5588, "highest_polar_longitudinal_frequency_cm-1": 889, "lines": [{"frequency_cm-1": -12, "symmetry": "B (⊥ b)", "relative_intensity": 0, "raman_active": true, "kinetic_energy": "O 37%, Ag 29%, Hg 22%"}, {"frequency_cm-1": 38, "symmetry": "A (∥ b)", "relative_intensity": 0, "raman_active": true, "kinetic_energy": "Ag 72%"}, {"frequency_cm-1": 50, "symmetry": "B (⊥ b)", "relative_intensity": 0, "raman_active": true, "kinetic_energy": "Ag 74%"}, {"frequency_cm-1": 50, "symmetry": "A (∥ b)", "relative_intensity": 0, "raman_active": true, "kinetic_energy": "Ag 78%"}, {"frequency_cm-1": 60, "symmetry": "B (⊥ b)", "relative_intensity": 0, "raman_active": true, "kinetic_energy": "Ag 41%, Hg 23%, O 23%"}, {"frequency_cm-1": 68, "symmetry": "A (∥ b)", "relative_intensity": 0, "raman_active": true, "kinetic_energy": "Hg 69%, Ag 23%"}, {"frequency_cm-1": 69, "symmetry": "B (⊥ b)", "relative_intensity": 0, "raman_active": true, "kinetic_energy": "Hg 86%"}, {"frequency_cm-1": 78, "symmetry": "B (⊥ b)", "relative_intensity": 0, "raman_active": true, "kinetic_energy": "Hg 38%, Ag 37%, O 22%"}, {"frequency_cm-1": 84, "symmetry": "A (∥ b)", "relative_intensity": 0, "raman_active": true, "kinetic_energy": "Ag 63%, Hg 36%"}, {"frequency_cm-1": 98, "symmetry": "B (⊥ b)", "relative_intensity": 0, "raman_active": true, "kinetic_energy": "Hg 38%, O 33%, Ag 21%"}, {"frequency_cm-1": 110, "symmetry": "A (∥ b)", "relative_intensity": 10, "raman_active": true, "kinetic_energy": "O 52%, V 25%, Hg 15%", "motion": "shifts VO₄ groups"}, {"frequency_cm-1": 118, "symmetry": "B (⊥ b)", "relative_intensity": 8, "raman_active": true, "kinetic_energy": "O 38%, Hg 33%, V 17%"}, {"frequency_cm-1": 127, "symmetry": "A (∥ b)", "relative_intensity": 1, "raman_active": true, "kinetic_energy": "O 60%, V 30%", "motion": "shifts VO₄ groups"}, {"frequency_cm-1": 147, "symmetry": "B (⊥ b)", "relative_intensity": 2, "raman_active": true, "kinetic_energy": "O 74%"}, {"frequency_cm-1": 150, "symmetry": "A (∥ b)", "relative_intensity": 0, "raman_active": true, "kinetic_energy": "O 77%, V 19%", "motion": "turns VO₄ groups"}, {"frequency_cm-1": 169, "symmetry": "B (⊥ b)", "relative_intensity": 2, "raman_active": true, "kinetic_energy": "O 75%"}, {"frequency_cm-1": 207, "symmetry": "A (∥ b)", "relative_intensity": 2, "raman_active": true, "kinetic_energy": "O 70%, V 23%"}, {"frequency_cm-1": 210, "symmetry": "B (⊥ b)", "relative_intensity": 5, "raman_active": true, "kinetic_energy": "O 49%, V 27%"}, {"frequency_cm-1": 219, "symmetry": "A (∥ b)", "relative_intensity": 0, "raman_active": true, "kinetic_energy": "O 78%", "motion": "turns VO₄ groups"}, {"frequency_cm-1": 232, "symmetry": "B (⊥ b)", "relative_intensity": 2, "raman_active": true, "kinetic_energy": "O 84%"}, {"frequency_cm-1": 270, "symmetry": "A (∥ b)", "relative_intensity": 0, "raman_active": true, "kinetic_energy": "O 81%, V 19%"}, {"frequency_cm-1": 285, "symmetry": "A (∥ b)", "relative_intensity": 2, "raman_active": true, "kinetic_energy": "O 91%", "motion": "bends VO₄ groups"}, {"frequency_cm-1": 290, "symmetry": "B (⊥ b)", "relative_intensity": 1, "raman_active": true, "kinetic_energy": "O 90%", "motion": "bends VO₄ groups"}, {"frequency_cm-1": 320, "symmetry": "B (⊥ b)", "relative_intensity": 0, "raman_active": true, "kinetic_energy": "O 92%", "motion": "bends VO₄ groups"}, {"frequency_cm-1": 330, "symmetry": "B (⊥ b)", "relative_intensity": 2, "raman_active": true, "kinetic_energy": "O 83%, V 17%", "motion": "bends VO₄ groups"}, {"frequency_cm-1": 331, "symmetry": "A (∥ b)", "relative_intensity": 0, "raman_active": true, "kinetic_energy": "O 95%", "motion": "bends VO₄ groups"}, {"frequency_cm-1": 357, "symmetry": "A (∥ b)", "relative_intensity": 0, "raman_active": true, "kinetic_energy": "O 90%", "motion": "bends VO₄ groups"}, {"frequency_cm-1": 379, "symmetry": "A (∥ b)", "relative_intensity": 2, "raman_active": true, "kinetic_energy": "O 90%", "motion": "bends VO₄ groups"}, {"frequency_cm-1": 382, "symmetry": "B (⊥ b)", "relative_intensity": 1, "raman_active": true, "kinetic_energy": "O 86%", "motion": "bends VO₄ groups"}, {"frequency_cm-1": 411, "symmetry": "A (∥ b)", "relative_intensity": 0, "raman_active": true, "kinetic_energy": "O 77%, V 23%", "motion": "bends VO₄ groups"}, {"frequency_cm-1": 447, "symmetry": "B (⊥ b)", "relative_intensity": 9, "raman_active": true, "kinetic_energy": "O 66%, V 25%"}, {"frequency_cm-1": 680, "symmetry": "A (∥ b)", "relative_intensity": 24, "raman_active": true, "kinetic_energy": "O 73%, V 27%", "motion": "stretches V–O antisymmetrically"}, {"frequency_cm-1": 694, "symmetry": "B (⊥ b)", "relative_intensity": 86, "raman_active": true, "kinetic_energy": "O 74%, V 24%", "motion": "stretches V–O antisymmetrically"}, {"frequency_cm-1": 744, "symmetry": "B (⊥ b)", "relative_intensity": 13, "raman_active": true, "kinetic_energy": "O 73%, V 27%", "motion": "stretches V–O antisymmetrically"}, {"frequency_cm-1": 756, "symmetry": "A (∥ b)", "relative_intensity": 70, "raman_active": true, "kinetic_energy": "O 72%, V 27%", "motion": "stretches V–O antisymmetrically"}, {"frequency_cm-1": 796, "symmetry": "B (⊥ b)", "relative_intensity": 100, "raman_active": true, "kinetic_energy": "O 66%, V 34%", "motion": "stretches V–O antisymmetrically"}, {"frequency_cm-1": 853, "symmetry": "A (∥ b)", "relative_intensity": 6, "raman_active": true, "kinetic_energy": "O 82%, V 18%", "motion": "stretches V–O"}, {"frequency_cm-1": 860, "symmetry": "B (⊥ b)", "relative_intensity": 10, "raman_active": true, "kinetic_energy": "O 91%", "motion": "stretches V–O"}, {"frequency_cm-1": 862, "symmetry": "A (∥ b)", "relative_intensity": 4, "raman_active": true, "kinetic_energy": "O 77%, V 23%", "motion": "stretches V–O"}]}, "ground_state": {"method": "r²SCAN", "program": "dft", "energy_above_hull_meV_per_atom": 28, "magnetic_order": "none"}, "notes_on_the_results": {"notes": ["The second strongest line, at 694 cm⁻¹, is 86% as strong as the strongest, so a small error could make them change places.", "The Born charges, as means over directions and each element's atoms, are 1.29 for Ag, 2.63 for Hg, 4.19 for V and −2.03 for O. A line's dipole needn't follow from the mean Born charges, since their principal values run from 1.97 to 3.31 for Hg and from −4.12 to −0.88 for O.", "The lowest vibration at Γ, at 12i cm⁻¹, is too near zero to tell whether the crystal would distort.", "The remaining notes are on the crystal's structure and ground state.", "The crystal lies 28 meV per atom above another structure of this formula, one from our own calculations in space group P-1."]}, "run_times": {"this_property": ["r²SCAN DFPT Γ-point phonons, permittivity and Born charges with their ground state (14 atoms, 72 k-points, further k-points of its own for the field's response): 45 s on 16 vCPUs (AMD EPYC).", "r²SCAN DFPT Γ-point phonons with their ground state (14 atoms, 288 k-points): 3.1 min on 16 vCPUs (Intel Xeon).", "Together these used 62 vCPU-minutes."]}}